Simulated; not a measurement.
{"formula": "Ta2FeNiSn2", "space_group": "I-42d", "property": "Mössbauer parameters", "of": {"nucleus": "119Sn"}, "method": {"name": "r²SCAN", "program": "dft", "known_error": "In our tests its isomer shifts missed 27 measured ones by 0.12 mm/s on average, and its splittings were typically a quarter off, and too large for tin(II)."}, "notes": ["The parameters are for atoms at rest. Velocities are for the γ ray of 23.87 keV. The splitting has the sign of eQVzz, for the excited level's tabulated quadrupole moment Q of −132 mb (Stone, IAEA, INDC(NDS)-0833, 2021).", "The isomer shift is against CaSnO₃ or SnO₂, from the density at the nucleus by a straight line that is fitted to the measured shifts of 27 sites. How well it ranks similar crystals hasn't been tested.", "Spin–orbit coupling is left out, which can move the gradients at and beside Ta and Sn. In our tests it moved some heavy elements' by next to nothing, and Bi's in Bi₂Se₃ by over half.", "Where the asymmetry is near 1, the signs and Vzz's axis say little.", "The remaining notes are on the crystal's structure and ground state.", "In an intermetallic compound, boride, carbide or silicide of a transition metal, the gap in r²SCAN can be too wide as well as too narrow."], "values": {"sites": {"Sn": {"isomer_shift_mm_per_s": 1.37, "quadrupole_splitting_mm_per_s": 0.26, "Vzz_1e21_V_per_m2": -2.76, "asymmetry": 0.9, "Vzz_axis": "at 89° to its shortest bond (to Ni)"}}}, "structure": {"cell": {"a": 5.945, "c": 11.874}, "sites": [["Ta", "8d", 0.2392, 0.25, 0.125], ["Fe", "4a", 0, 0, 0], ["Ni", "4b", 0, 0, 0.5], ["Sn", "8d", 0.7466, 0.25, 0.125]], "relaxed_in": "r²SCAN", "starting_structure": "a calculated one from the Open Quantum Materials Database"}, "ground_state": {"method": "r²SCAN", "program": "dft", "energy_above_hull_meV_per_atom": 0, "magnetic_order": "none"}, "notes_on_the_results": {"notes": ["By Löwdin's projections, Sn's valence shell holds 1.32 s and 3.17 p electrons, of which the p orbital along the axis of Vzz holds 1.06 electrons, and the two across it 1.06 each on average. These counts move charge from anions to cations, so they compare only between sites with like neighbours, and to about 0.03 electron. In our tests an imbalance of under 0.2 electron followed the gradient poorly. In a few test crystals an s electron was worth about +3.6 mm/s of shift, and a p electron −0.4."]}, "run_times": {"this_property": ["r²SCAN single point with electric field gradients (12 atoms, 200 k-points): 25 s on 4 vCPUs (AMD EPYC).", "r²SCAN single point (12 atoms, 200 k-points): 34 s on 4 vCPUs (AMD EPYC).", "Together these used 3.9 vCPU-minutes."]}}